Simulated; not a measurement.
{"formula": "Mn3Si", "space_group": "Fm-3m", "property": "relaxed structure and ground state", "method": {"name": "optB86b-vdW", "program": "VASP 6.6.1", "in_general": "The crystal is relaxed with density functional theory in VASP, a plane-wave PAW code, using optB86b-vdW, a nonlocal van der Waals functional, with spin. DFT starts from a learned potential's guess (PET-MAD or PET-OMat) where that lies near the starting structure, and from the starting structure too where the guess goes far. A few collinear magnetic orders are tried wherever a moment survives, and the relaxation keeps the starting symmetry unless such an order lowers it. All this is at 0 K, for perfectly ordered crystals, without zero-point energy, spin–orbit coupling or a Hubbard U. VASP gives the energies, forces and stresses, and our own optimiser moves the atoms and the cell, with the stress corrected for the finite cutoff.", "caveats": ["This functional's exchange is a GGA's, which makes a magnetic insulator's gap far too narrow, or closes it. In our test rev-vdW-DF2 gave NiCl₂ 1.0 eV, where HSE06 gave 4.2."]}, "notes": ["This functional's exchange is a GGA's, which makes a magnetic insulator's gap far too narrow, or closes it. In our test rev-vdW-DF2 gave NiCl₂ 1.0 eV, where HSE06 gave 4.2."], "values": {"volume_Å3_per_atom": 10.9, "density_g_per_cm3": 7.35, "formation_energy_eV_per_atom": -0.337, "band_gap_eV": 0.0, "magnetic_order": "antiferromagnetic", "net_spin_moment_μB_per_formula_unit": 0.0, "largest_atomic_spin_moment_μB": 2.06}, "structure": {"cell": {"a": 5.586}, "sites": [["Mn", "4a", 0, 0, 0], ["Mn", "8c", 0.25, 0.25, 0.25], ["Si", "4b", 0.5, 0.5, 0.5]], "relaxed_in": "optB86b-vdW", "starting_structure": "a measured one from the Crystallography Open Database", "before_relaxation": {"space_group": "Fm-3m", "cell": {"a": 5.722}, "sites": [["Mn", "4a", 0, 0, 0], ["Mn", "8c", 0.25, 0.25, 0.25], ["Si", "4b", 0.5, 0.5, 0.5]]}}, "measured": ["Measured at an unlisted temperature: a = 5.722 Å (Acta Chemica Scandinavica, 1960; COD 9015794). The relaxed volume is 7.0% smaller."], "notes_on_the_results": {"notes": ["Relaxed Mn₃Si: space group Fm-3m, 4 atoms in the primitive cell, 10.90 Å³ per atom, 7.35 g/cm³", "Neighbours: Mn1 has 8 Mn at 2.42 Å and 6 Si at 2.79 Å. Mn2 has 4 Si at 2.42 Å and 10 Mn (4 at 2.42 and 6 at 2.79 Å). Si has 14 Mn (8 at 2.42 and 6 at 2.79 Å). The shortest Si–Si distance is 3.95 Å.", "Formation energy: −0.337 eV per atom, from antiferromagnetic γ-Mn (space group I4/mmm, not its usual form) and Si (space group Fd-3m).", "Magnetism: antiferromagnetic, with no net moment. Spins are opposed in half of the Mn1–Mn1 pairs at 3.95 Å and in all at 5.59 Å. The spins form alternating (111) layers, 3.2 Å apart. The moments within atomic spheres, whose radii are about 0.4 of each atom's shortest bond and so grow with it, are Mn1 ±2.06, Mn2 ±0.30 μB.", "This is the lowest state found from 13 collinear starts. On the structure relaxed from parallel spins, rougher runs with fewer k-points give the states these energies in meV per magnetic atom, by the share of Mn1–Mn1 pairs that are opposed: this order (half at 3.96 Å), −6.6; parallel on Mn1 with Mn2 opposed, 0; 2/3 at 3.96 Å, +21; no moments, +391. With each relaxed and with the full k-points, this state lies 9.4 meV per magnetic atom below the state whose large Mn spins are parallel. The atoms that count as magnetic here are 1/3 of the Mn.", "Band gap (optB86b-vdW): none, so it is a metal. The density of states at the Fermi level, averaged over about 0.1 eV, is 1.07 per eV per atom."]}, "run_times": {"this_calculation": ["VASP, optB86b-vdW single point, 16 runs: from 21 s (4 atoms, 8×8×8 k-mesh, light settings) to 7.2 min (4 atoms, 8×8×8 k-mesh, spin-polarised, light settings) on 16 vCPUs, summing to 39 min.", "The learned potential PET-OMat, finite-difference Hessian to precondition DFT's relaxation, 3 runs: from 7 s (4 atoms) to 10 s (8 atoms) on 4 vCPUs (AMD EPYC), summing to 25 s.", "VASP, optB86b-vdW relaxation, 3 runs (spin-polarised, 3 steps): from 2.2 min (4 atoms, 432 k-points) to 5.1 min (8 atoms, 256 k-points) on 16 vCPUs, summing to 10 min.", "VASP, optB86b-vdW single point with band energies (8 atoms, 1,372 k-points, bands at 150 k-points, spin-polarised): 7.1 min on 16 vCPUs (AMD EPYC).", "Together these used 15 vCPU-hours."]}}